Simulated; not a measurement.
{"formula": "CuAlCOCl4", "space_group": "P-1", "property": "refractive index and optical absorption", "method": {"name": "r²SCAN+rVV10 by independent particles, moved to HSE06's gap, without excitons, local fields, phonons or spin–orbit coupling", "program": "dft", "known_error": "In our tests on 54 crystals with direct gaps over 1.2 eV, it missed the refractive index measured below the gap by 3% on average, while Abbe numbers were about a quarter too high, and absorption near the edge was often only half the measured."}, "notes": ["Local fields would lower the index and the absorption most for light polarised perpendicular to its chains.", "Coordinates of k are in the reciprocal axes of the conventional cell.", "The remaining notes are on the crystal's structure and ground state.", "r²SCAN binds monovalent Cu in halides too weakly against divalent Cu and the metal, by 0.3 to 0.5 eV for each Cu atom in our tests against measurement. So it makes the real CuCl, CuBr and CuI unstable, and halides with less Cu too stable.", "r²SCAN+rVV10 puts Cu's and Ag's filled d levels too high, so such a compound's gap is typically 1 to 2 eV too narrow, and can close."], "caution": "The crystal's structure or ground state is in some doubt; see the notes after the results.", "values": {"refractive_index_at_long_wavelengths": 1.68, "electronic_permittivity": 2.81, "refractive_index_at_589_nm": 1.7, "refractive_index_at_589_nm_by_polarisation": {"at 17° from a": 1.66, "at 25° from c": 1.66, "at 6° from b": 1.78}, "birefringence_at_long_wavelengths": 0.113, "birefringence_at_589_nm": 0.123, "abbe_number": 40, "onset_of_direct_absorption_at_1_per_μm_eV": 5.51, "onset_above_band_gap_eV": 0.01, "onset_of_direct_absorption_at_10_per_μm_eV": 5.56, "direct_absorption_at_589_nm_per_μm": 0, "efficiency_of_an_ideal_solar_cell_0.5_μm_thick_by_direct_absorption_percent": 0.0}, "structure": {"cell": {"a": 6.889, "b": 6.664, "c": 8.443, "alpha": 69.93, "beta": 84.7, "gamma": 86.1}, "sites": [["Cu", "2i", 0.2421, 0.0266, 0.2256], ["Al", "2i", 0.2497, 0.214, 0.7612], ["C", "2i", 0.2639, 0.294, 0.2265], ["O", "2i", 0.2859, 0.4562, 0.2359], ["Cl", "2i", 0.0195, 0.1814, 0.6139], ["Cl", "2i", 0.211, 0.4964, 0.8212], ["Cl", "2i", 0.2569, 0.9266, 0.9846], ["Cl", "2i", 0.4824, 0.7912, 0.3926]], "relaxed_in": "r²SCAN+rVV10", "starting_structure": "a calculated one from the Materials Cloud three-dimensional crystals database, as copied in the data set Massive Atomic Diversity"}, "ground_state": {"method": "r²SCAN+rVV10", "program": "dft", "energy_above_hull_meV_per_atom": 134, "magnetic_order": "none"}, "notes_on_the_results": {"notes": ["Every transition is moved up by 1.47 eV, which makes the least direct gap 5.51 eV, as in HSE06. That is also its band gap, to within 0.02 eV.", "The transition across r²SCAN+rVV10's least direct gap, at a point near k = (−0.21, 0.02, 0.15), is weak: its Kane energy 2|p|²/m is 0.05 eV, as a mean over polarisations. No transition at that point up to 3.0 eV higher has a mean Kane energy of 1 eV. But absorption is strong just above that gap, so the transition across the least direct gap doesn't describe the edge.", "The polarisations' onsets lie close together: their spread, from where one reaches 1 per μm to where all do, is 0.06 eV.", "Up to 13 eV, the mean ε₂, smoothed, has 5 peaks, of which the lowest in energy and the most prominent are 1.8 at 6.0 eV, 3.0 at 6.5 eV, 3.8 at 10.7 eV and 5.4 at 11.5 eV.", "The onsets share the error of HSE06's gap. In our tests on crystals other than halides to which it gave 4 to 6 eV, HSE06 missed 14 measured band gaps by 0.4 eV on average, nearly always too narrow, and 28 edges of absorption by as much, either way.", "The remaining notes are on the crystal's structure and ground state.", "The crystal's relaxation moved far from the starting structure."]}, "run_times": {"this_property": ["HSE06 single point with band energies (16 atoms, 18 k-points, bands at 9 k-points): 27 s on 16 vCPUs (AMD EPYC).", "r²SCAN+rVV10 single point with independent-particle optics, 2 runs (16 atoms, 48 k-points): 18 s (1 k-point for the optics, 35 empty bands) and 3.9 min (68 empty bands) on 16 vCPUs (AMD EPYC).", "Together these used 74 vCPU-minutes."]}}